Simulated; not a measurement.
{"formula": "InVF4", "space_group": "C2/c", "property": "dielectric response", "method": {"name": "r²SCAN+U (U = 1 eV on V) finite displacements for the vibrations and the Born charges, by forces and Berry phases, and HSE06 perturbation theory for the electronic permittivity, at 0 K, in its magnetic order", "program": "dft", "known_error": "In our tests of this method on magnetic insulators in which HSE06 gave a value, most of them with a U, the electronic permittivity was typically 5% from the measured one (12 crystals, whose mean errors reached 10%), and the static one typically 7% (15, many measured at room temperature, whose mean errors reached 21%)."}, "notes": ["Perturbation theory here doesn't take r²SCAN with spin, so the electronic permittivity is HSE06's, on the same structure.", "The indices and the reflectance, at normal incidence, hold well below the gap and above the vibrations, and the polarisability is by Clausius and Mossotti's relation. A single permittivity is a mean over directions, and the single index and the reflectance follow from the mean electronic permittivity. The principal indices are listed lowest first, and the birefringence is their spread.", "Tensors have x along a and y in the plane of a and b, and a Born tensor is that of the atom at its site's listed position, with a row for each direction of the field. An element's sites are numbered in the structure's order.", "The listed frequencies are harmonic, at Γ and transverse, with each degenerate set given once. Stability away from Γ wasn't calculated.", "The remaining notes are on the crystal's structure and ground state.", "In our tests on five chlorides and bromides, the gap in r²SCAN with a U was up to 1.5 eV too narrow. We have tested no fluoride, whose gap may be several eV too narrow.", "r²SCAN+U can choose the wrong magnetic order, or give one to a crystal that really has none."], "caution": "Some of these results are doubtful; see the notes after them.", "values": {"static_permittivity": null, "electronic_permittivity": 3.44, "ionic_permittivity": null, "refractive_index": 1.85, "principal_refractive_indices": [1.782, 1.845, 1.933], "birefringence": 0.152, "reflectance_below_the_gap": 0.09, "electronic_polarisability_Å3_per_formula_unit": 9.49, "static_permittivity_tensor": null, "electronic_permittivity_tensor": [[3.22, 0, -0.16], [0, 3.4, 0], [-0.16, 0, 3.69]], "born_charges_e": [{"site": "In", "mean": 2.01, "tensor": [[2.07, 0, -0.09], [0, 2.32, 0], [-0.08, 0, 1.65]]}, {"site": "V", "mean": 3.76, "tensor": [[4.22, -0.27, 0.21], [-0.33, 3.38, 0.56], [0.19, 0.24, 3.7]]}, {"site": "F1", "mean": -1.56, "tensor": [[-2.15, 0.56, -0.1], [0.61, -1.52, 0.36], [-0.09, 0.47, -1.02]]}, {"site": "F2", "mean": -1.33, "tensor": [[-1.0, 0.2, 0.04], [0.19, -1.34, -0.77], [0.04, -0.75, -1.65]]}], "infrared_active_frequencies_cm-1": [28, 72, 88, 157, 161, 185, 186, 200, 238, 256, 258, 276, 401, 406, 484, 486, 489, 493], "permittivity_that_each_adds": null, "other_optical_frequencies_cm-1": [42, 73, 80, 100, 138, 142, 163, 181, 235, 272, 287, 413, 470, 504, 587], "highest_polar_longitudinal_frequency_cm-1": 631}, "structure": {"cell": {"a": 13.287, "b": 5.118, "c": 5.466, "beta": 107.52}, "sites": [["In", "4e", 0, 0.2329, 0.25], ["V", "4c", 0.25, 0.25, 0], ["F", "8f", 0.1106, 0.3847, 0.9284], ["F", "8f", 0.2089, 0.0555, 0.6817]], "relaxed_in": "r²SCAN+U (U = 1 eV on V)", "starting_structure": "a calculated one from the Alexandria database"}, "ground_state": {"method": "r²SCAN+U", "program": "dft", "energy_above_hull_meV_per_atom": 0, "magnetic_order": "antiferromagnetic"}, "notes_on_the_results": {"notes": ["The static permittivity is too unsure to count as a result. It rests on a polar vibration so soft, at 28 cm⁻¹, that a small error in the forces would change it by more than a fifth. As calculated, the static permittivity would be 14.7 along b, and from 14.3 to 49.1 in the plane of a and c, with a mean of 26.0. The polar vibrations' mean frequency, weighted by what each adds and taken over inverse squares, is only roughly 35 cm⁻¹.", "The lowest optical vibration's kinetic energy is 52% In, 31% F and 17% V, and the highest one's 100% F.", "Where the gap without exact exchange is narrow or closed, as it is here, HSE06's electronic permittivity can be far off.", "The structure's symmetry forbids piezoelectricity.", "For comparison, the crystal was relaxed again and calculated wholly in PBEsol, with a U of 2.4 eV on V. Its volume there is 0.6% smaller. Its gap on the k-mesh is then 1.11 eV. That gives a mean electronic permittivity of 3.91 and a static one of 21.2, with the lowest vibration at 34 cm⁻¹. That relaxation, and any run in PBEsol with phonons or Berry phases, count in this record's times, but not in its values."]}, "run_times": {"this_property": ["r²SCAN+U finite-difference Γ-point phonons with their ground state, 2 runs (12 atoms, spin-polarised): 8.9 min (120 k-points) and 31 min (512 k-points) on 16 vCPUs (AMD EPYC).", "r²SCAN+U single point with Berry-phase polarisation, 19 runs (12 atoms, 448 k-points, spin-polarised): 36 to 99 s each on 16 vCPUs (AMD EPYC), summing to 22 min.", "HSE06 single point (12 atoms, 48 k-points, spin-polarised): 15 min on 16 vCPUs (AMD EPYC).", "HSE06 DFPT permittivity and Born charges with their ground state (12 atoms, 48 k-points, further k-points of its own for the field's response, spin-polarised): 5.7 min on 32 vCPUs (AMD EPYC).", "PBEsol+U single point, 4 runs (12 atoms, spin-polarised): from 8 s (32 k-points, light settings) to 18 s (60 k-points) on 4 vCPUs (AMD EPYC), summing to 54 s.", "PBEsol+U search for the lowest filling of the orbitals, 2 runs (12 atoms, 15 k-points, spin-polarised, light settings): 7 to 29 s each on 4 vCPUs (AMD EPYC).", "PBEsol+U relaxation, 2 runs (12 atoms, spin-polarised): 19 s (243 k-points, 2 steps) and 27 s (60 k-points, 9 steps) on 16 vCPUs (AMD EPYC).", "PBEsol+U single point with band energies, 2 runs (12 atoms, 243 k-points, spin-polarised): 14 s (bands at 14 k-points) and 21 s (bands at 195 k-points) on 16 vCPUs (AMD EPYC).", "PBEsol+U DFPT Γ-point phonons, permittivity and Born charges with their ground state (12 atoms, 120 k-points, 480-point k-mesh for the field's response in a reduced basis, 800-point k-mesh for the sum of the electric susceptibility, spin-polarised): 28 min on 16 vCPUs (AMD EPYC).", "Together these used 32 vCPU-hours."]}}